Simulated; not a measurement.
{"formula": "KLiHgSe2", "space_group": "C2/m", "property": "refractive index and optical absorption", "method": {"name": "r²SCAN+rVV10 by independent particles, moved to HSE06's gap, without excitons, local fields, phonons or spin–orbit coupling", "program": "dft", "known_error": "In our tests on 54 crystals with direct gaps over 1.2 eV, it missed the refractive index measured below the gap by 3% on average, while Abbe numbers were about a quarter too high, and absorption near the edge was often only half the measured."}, "notes": ["If p, d or f levels of Hg form a band edge, spin–orbit coupling mixes them, which can shrink the spread between polarisations.", "The onsets share the error of HSE06's gap. In our tests on 150 semiconductors to which it gave 1 to 4 eV, HSE06 missed the measured gap by 0.3 eV on average, and was up to about 1 eV too narrow in ionic ones.", "The remaining notes are on the crystal's structure and ground state.", "Without spin–orbit coupling, a narrow gap in r²SCAN+rVV10 of a compound of Sb, Te, Hg or Tl can be too wide as well as too narrow."], "caution": "Some of these results are doubtful; see the notes after them.", "structure": {"cell": {"a": 13.378, "b": 4.358, "c": 9.464, "beta": 98.87}, "sites": [["K", "4i", 0.1592, 0, 0.1757], ["Li", "4i", 0.1716, 0, 0.5671], ["Hg", "4i", 0.4498, 0, 0.2967], ["Se", "4i", 0.1345, 0, 0.8297], ["Se", "4i", 0.3653, 0, 0.5686]], "relaxed_in": "r²SCAN+rVV10", "starting_structure": "a calculated one from the Alexandria database"}, "values": {"refractive_index_at_long_wavelengths": 2.39, "electronic_permittivity": 5.73, "refractive_index_at_589_nm": 2.73, "refractive_index_at_589_nm_by_polarisation": {"at 36° from c": 2.37, "at 45° from a": 2.87, "along b": 2.91}, "birefringence_at_long_wavelengths": 0.341, "birefringence_at_589_nm": 0.538, "abbe_number": null, "onset_of_direct_absorption_at_1_per_μm_eV": 1.65, "onset_above_band_gap_eV": 0.03, "onset_of_direct_absorption_at_10_per_μm_eV": 2.38, "direct_absorption_at_589_nm_per_μm": 5.9, "efficiency_of_an_ideal_solar_cell_0.5_μm_thick_by_direct_absorption_percent": 28.8}, "ground_state": {"method": "r²SCAN+rVV10", "program": "dft", "energy_above_hull_meV_per_atom": 29, "magnetic_order": "none"}, "notes_on_the_results": {"notes": ["Every transition is moved up by 0.49 eV, which makes the least direct gap 1.62 eV, as in HSE06. That is also its band gap.", "The transition across r²SCAN+rVV10's least direct gap, at Γ, is allowed: its Kane energy 2|p|²/m is 4.07 eV, as a mean over polarisations. That is summed over the 2 transitions within about 0.03 eV of the lowest.", "Some polarisation reaches 1 per μm at 1.63 eV, and at 2.11 eV all of them do, a spread of 0.47 eV. The first polarisation lies nearly perpendicular to the bc plane and the last at 14° from c, 83° apart.", "Up to 9 eV, the mean ε₂, smoothed by 0.1 eV, has peaks of 5.3 at 4.5 eV and 5.9 at 6.2 eV.", "Light of 589 nm lies above the direct gap, so the index there is the real part of a complex one, which we haven't tested and which can change fast with the wavelength. The mean index rises by 0.0008 from 656 to 486 nm, for an Abbe number of 2045.5, which doesn't count, since the crystal absorbs at or near those wavelengths.", "Sunlight (AM1.5G) offers 24.9 mA/cm² above the band gap of 1.62 eV, of which a film 500 nm thick on a mirror, with no reflection at its front, absorbs 23.8. With only the radiative loss of a perfect absorber with that gap, a film's efficiency would be 28.8%.", "Spin–orbit coupling, which is left out, narrows the least direct gap by 0.09 eV, and may move the onsets by as much.", "The remaining notes are on the crystal's structure and ground state.", "The crystal lies 29 meV per atom above another structure of this formula, one from Alexandria in space group I-4m2."]}, "run_times": {"this_property": ["HSE06 single point with band energies (10 atoms, 60 k-points, bands at 4 k-points): 17 s on 16 vCPUs (AMD EPYC).", "r²SCAN+rVV10 single point with independent-particle optics (10 atoms, 81 k-points, 114 bands, k·p interpolation between the k-points): 1.7 min on 4 vCPUs (Intel Xeon).", "r²SCAN+rVV10 single point with independent-particle optics (10 atoms, 81 k-points, 1 k-point for the optics, 16 empty bands): 44 s on 4 vCPUs (Intel Xeon).", "Together these used 14 vCPU-minutes."]}}